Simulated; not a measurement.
{"formula": "HfPtCu", "space_group": "I4mm", "property": "optical response and colour of a metal", "method": {"name": "r²SCAN", "program": "dft", "known_error": "In our tests on 21 metals, its reflectance near 633 nm missed the measured one by 4 percentage points in the median, but by 19 to 28 in copper, TiN and AuAl₂, and in an earlier test by 38 in VN."}, "notes": ["The spectrum is that of independent particles, without local fields or spin–orbit coupling. The free electrons' damping isn't calculated, but taken as 0.1 eV. The transitions between bands are smeared by 0.1 eV, and their lifetimes, which would smooth peaks and dips, are left out.", "A reflectance is a flat surface's at normal incidence, and the colour is that of its mirror reflection in daylight. They and ε are means over polarisations. The film is free-standing and has that mean ε, and the sunlight is AM1.5G. The sphere is far smaller than the wavelength, and a value for a range is a mean over photon energy. The dip is the lowest clear local minimum from 390 to 750 nm, and its place is only rough.", "r²SCAN puts the filled d bands of Cu too high, so any transitions from them begin too low, in a true metal by some tenths of an eV.", "The lowest plasmon is taken as the first energy at which ε₁ rises through zero with an ε₂ under 2, or under 5 if that zero is sharp. The strongest peak of energy loss can lie far higher. Over 8 eV ε₁ often grazes zero, so the plasmon can be many eV wide, and another zero could have counted. Its energy hasn't been tested against measurement."], "structure": {"cell": {"a": 3.411, "c": 8.302}, "sites": [["Hf", "2a", 0, 0, 0], ["Pt", "2a", 0, 0, 0.3389], ["Cu", "2a", 0, 0, 0.6709]], "relaxed_in": "r²SCAN", "starting_structure": "a calculated one from the Open Quantum Materials Database"}, "values": {"unscreened_plasma_energy_of_free_electrons_eV": 4.5, "least_unscreened_plasma_energy_over_polarisations_eV": 4.06, "polarisation_of_plasmon_and_onset": "across c", "lowest_plasmon_eV": 11.96, "interband_onset_eV": 0.67, "reflectance_percent": {"450 nm": 42, "550 nm": 42, "633 nm": 41, "650 nm": 41}, "permittivity_at_633_nm": {"ε1": 10, "ε2": 13}, "dip_in_reflectance": {"wavelength_nm": 400, "reflectance_percent": 40}, "interband_ε2": {"0.5 eV": 0.2, "0.75 eV": 2.7, "1 eV": 5.5, "1.25 eV": 12, "1.5 eV": 18, "2 eV": 13, "3 eV": 12, "5 eV": 14}, "colour_CIELAB": {"L*": 71, "a*": -3, "b*": 0, "C*": 3}, "sunlight_absorbed_by_an_opaque_piece_percent": 54, "daylight_through_a_10_nm_film_percent": 29, "width_of_hyperbolic_range_eV": 0.0, "absorption_of_a_small_sphere_in_water_um2_per_um3": {"400 to 700 nm": 10, "700 to 1350 nm": 5.4}, "mean_interband_ε2_from_800_to_2500_nm": 8.0}, "ground_state": {"method": "r²SCAN", "program": "dft", "energy_above_hull_meV_per_atom": 37, "magnetic_order": "none"}, "notes_on_the_results": {"notes": ["The free electrons' plasma energy is 4.50 eV (4.7 across c and 4.1 along c). The plasmon is given for light polarised across c, where the crystal conducts best. That polarisation's ε₁ first rises through zero at 0.91 eV, but with an ε₂ of 6.8 that is too damped to count as a plasmon. The lowest zero that is sharp, or has little loss, is the plasmon at 11.96 eV.", "Up to 8 eV, the mean ε₂ of the transitions between bands has local peaks of 20 at 1.4 eV, 17 at 2.5 eV, 18 at 3.6 eV and 19 at 4.3 eV. For light polarised across c, the ε₂ of the transitions between bands first reaches 1 at 0.67 eV. A clear window, in which it stays under 1 just above the plasmon, is looked for only where the plasmon lies under 5 eV.", "At 633 nm, depending on the polarisation, it reflects 39% across c and 46% along c, a contrast of 8 points by the unrounded values.", "Between 0.5 and 5 eV, a small sphere of it in water absorbs with its most prominent peak at 0.86 eV, where its cross-section for each volume is 12 μm² per μm³ and ε is −3.6 + 6.7i for the polarisation that absorbs most. By 5 eV that cross-section has risen further, to 36. The sphere's plasmon needs ε₁ near −3.5 and a small ε₂.", "From 4.52 eV to 5.21 eV, ε₁ is negative for one polarisation and positive for another, and that is the widest of several such stretches. But to count as hyperbolic it has to be larger in size than ε₂ in both, and no such range is 0.05 eV wide. Within that stretch it comes nearest at 4.72 eV, where ε is −2.6 + 17i across c and 2.2 + 15i along c.", "The remaining notes are on the crystal's structure and ground state.", "The crystal lies 37 meV per atom above another structure of this formula, one built by analogy with a form of HfCoCu, in space group Cmcm."]}, "run_times": {"this_property": ["r²SCAN single point with independent-particle optics (3 atoms, 1,200 k-points, 300-point k-mesh for the optics, 58 bands, k·p interpolation between the k-points): 25 s on 4 vCPUs (Intel Xeon)."]}}